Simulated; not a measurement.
{"formula": "HfCoRh2", "space_group": "P4/mmm", "property": "Bader charges", "method": {"name": "r²SCAN, with Bader's analysis of the density", "program": "our DFT code", "known_error": "In our tests on over 100 crystals, our DFT code's and VASP's mean charges of an element differed by 0.01 e in the median, and by about 0.3 e at most, in perchlorates, where our DFT code's match a calculation with all the electrons."}, "notes": ["A Bader charge is not an oxidation state: in a salt it's usually smaller, and in an alloy it also counts how the atoms share the space.", "Our own script averages the atoms' charges, and gives any maximum of the density on a bond between two like atoms of a non-metal or metalloid to those atoms.", "Electrons between the atoms, as in an electride, count as an atom's unless the density has a maximum there.", "The values leave out spin–orbit coupling.", "The remaining notes are on the crystal's structure and ground state.", "r²SCAN puts the magnetic metals Cr, Fe and Co too low in energy beside many of their compounds, so one that has been made can seem unstable, most of all where that element is among its competing phases.", "r²SCAN can give a metal moments that are too large, or that the real one lacks, and can choose the wrong order."], "values": {"mean_charges_e": {"Hf": 1.72, "Co": 0.1, "Rh": -0.91}, "mean_basin_volumes_Å3": {"Hf": 11.9, "Co": 12.1, "Rh": 17.4}}, "structure": {"cell": {"a": 4.03, "c": 3.623}, "sites": [["Hf", "1a", 0, 0, 0], ["Co", "1c", 0.5, 0.5, 0], ["Rh", "2e", 0, 0.5, 0.5]], "relaxed_in": "r²SCAN", "starting_structure": "a calculated one from the Alexandria database"}, "ground_state": {"method": "r²SCAN", "program": "our DFT code", "energy_above_hull_meV_per_atom": 47, "magnetic_order": "ferromagnetic"}, "run_times": {"this_property": ["Our DFT code, r²SCAN single point with Bader charges (4 atoms, 3,528 k-points, spin-polarised): 1.8 min on 4 vCPUs (Intel Xeon)."]}}